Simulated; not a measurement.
{"formula": "Fe4Ga", "space_group": "I4/m", "property": "magnetic moments under pressure", "method": {"name": "r²SCAN, from cells of slightly less and more volume with the shape and atoms relaxed, at 0 K", "program": "dft", "known_error": "In our tests of r²SCAN on three strongly magnetic metals, the net moment's fall with pressure was within 12% of the measured one in two of them, but three times too small in YFe₂, and in 29 crystals whose d ln m/d ln V was 1 or more, another meta-GGA found no magnetic order in half, and typically differed by a factor of two in the rest."}, "notes": ["The remaining notes are on the crystal's structure and ground state.", "r²SCAN puts the magnetic metals Cr, Fe and Co too low in energy beside many of their compounds, so one that has been made can seem unstable, most of all where that element is among its competing phases.", "r²SCAN can give a metal moments that are too large, or that the real one lacks, and can choose the wrong order."], "caution": "Some of these results are doubtful; see the notes after them.", "structure": {"cell": {"a": 5.58, "c": 3.917}, "sites": [["Fe", "8h", 0.2018, 0.4008, 0], ["Ga", "2a", 0, 0, 0]], "relaxed_in": "r²SCAN", "starting_structure": "a calculated one from the Alexandria database"}, "values": {"log_moment_slope_with_log_volume": 0.73, "hydrostatic_bulk_modulus_GPa": 148}, "ground_state": {"method": "r²SCAN", "program": "dft", "energy_above_hull_meV_per_atom": 69, "magnetic_order": "ferromagnetic"}, "notes_on_the_results": {"notes": ["With 2% less and more volume (steps of 0.02 in ln V), and the shape and atoms relaxed, in the same magnetic order, the pressure changes by +3.07 and −2.84 GPa, which is a bulk modulus of 148 GPa. Each 1% of volume changes a by 0.32% and c by 0.36%.", "The integral of the spin density's size, which is 2.33 μB per atom, changes by −1.51% when squeezed and by +1.42% when stretched, so d ln m/d ln V is 0.73. The net moment changes by −0.159 and +0.147 μB per formula unit.", "In this method a strain lowers the structure's energy, so it is mechanically unstable, and these results are for it with its symmetry kept.", "The remaining notes are on the crystal's structure and ground state.", "Learned potentials relaxed some other structures of this formula and put them higher, and DFT didn't calculate them, so one may still be lower."]}, "run_times": {"this_property": ["r²SCAN relaxation in a fixed cell, 7 runs (5 atoms, 2,048 k-points, spin-polarised): from 10 s (1 step) to 19 s (3 steps) on 16 vCPUs (AMD EPYC), summing to 97 s."]}}